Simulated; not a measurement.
{"formula": "Ti2Sn3O10", "space_group": "Cmm2", "property": "refractive index and optical absorption", "method": {"name": "r²SCAN by independent particles, moved to HSE06's gap, without excitons, local fields, phonons or spin–orbit coupling", "program": "dft", "known_error": "In our tests on 54 crystals with direct gaps over 1.2 eV, it missed the refractive index measured below the gap by 3% on average, while Abbe numbers were about a quarter too high, and absorption near the edge was often only half the measured."}, "notes": ["The onsets share the error of HSE06's gap. In our tests on 25 oxides of early transition metals to which it gave 2 to 4 eV, HSE06 missed the measured gap, mostly an edge of absorption, by 0.4 eV on average, and was usually too wide.", "The remaining notes are on the crystal's structure and ground state.", "The gap in r²SCAN is typically 20 to 30% too narrow, by our tests."], "values": {"refractive_index_at_long_wavelengths": 2.12, "electronic_permittivity": 4.48, "refractive_index_at_589_nm": 2.18, "refractive_index_at_589_nm_by_polarisation": {"along a": 2.15, "along b": 2.12, "along c": 2.26}, "birefringence_at_long_wavelengths": 0.138, "birefringence_at_589_nm": 0.146, "abbe_number": 25, "onset_of_direct_absorption_at_1_per_μm_eV": 4.33, "onset_above_band_gap_eV": 0.73, "onset_of_direct_absorption_at_10_per_μm_eV": 4.76, "direct_absorption_at_589_nm_per_μm": 0, "efficiency_of_an_ideal_solar_cell_0.5_μm_thick_by_direct_absorption_percent": 0.0}, "structure": {"cell": {"a": 6.634, "b": 6.643, "c": 15.552}, "sites": [["Ti", "2a", 0, 0, 0], ["Ti", "2a", 0, 0, 0.1942], ["Ti", "2a", 0, 0, 0.5923], ["Ti", "2b", 0, 0.5, 0.4989], ["Sn", "2a", 0, 0, 0.3975], ["Sn", "2a", 0, 0, 0.7962], ["Sn", "2b", 0, 0.5, 0.0977], ["Sn", "2b", 0, 0.5, 0.2973], ["Sn", "2b", 0, 0.5, 0.692], ["Sn", "2b", 0, 0.5, 0.8984], ["O", "4d", 0.297, 0, 0.1965], ["O", "4d", 0.2971, 0, 0.9987], ["O", "4d", 0.3008, 0, 0.5899], ["O", "4d", 0.3058, 0, 0.7954], ["O", "4d", 0.3085, 0, 0.4012], ["O", "4e", 0, 0.1869, 0.0973], ["O", "4e", 0, 0.1912, 0.2928], ["O", "4e", 0, 0.191, 0.6906], ["O", "4e", 0, 0.1909, 0.9018], ["O", "4e", 0, 0.1989, 0.5008]], "relaxed_in": "r²SCAN", "starting_structure": "a calculated one from the Materials Project"}, "ground_state": {"method": "r²SCAN", "program": "dft", "energy_above_hull_meV_per_atom": 32, "magnetic_order": "none"}, "notes_on_the_results": {"notes": ["Every transition is moved up by 1.25 eV, which makes the least direct gap 3.59 eV, as in HSE06. That is also its band gap.", "The transition across r²SCAN's least direct gap, at Γ, is forbidden or nearly so: its Kane energy 2|p|²/m is under 0.01 eV. The first transition at that point whose mean Kane energy is 1 eV or more lies 1.18 eV higher.", "Direct absorption that is under 1 per μm, but can still matter in a thick piece, begins at the least direct gap of 3.59 eV.", "Some polarisation reaches 1 per μm at 4.26 eV, and at 4.46 eV all of them do, a spread of 0.20 eV. By axis, it is first reached at 4.29 eV along a, 4.26 eV along b and 4.46 eV along c.", "Up to 11 eV, the mean ε₂, smoothed, has peaks of 7.5 at 5.5 eV and 5.1 at 8.6 eV."]}, "run_times": {"this_property": ["HSE06 single point with band energies (30 atoms, 36 k-points, bands at 4 k-points): 1.7 min on 16 vCPUs (AMD EPYC).", "r²SCAN single point with independent-particle optics, 2 runs (30 atoms, 50 k-points): 50 s (1 k-point for the optics, 61 empty bands) and 24 min (99 empty bands) on 4 vCPUs.", "Together these used 2.1 vCPU-hours."]}}